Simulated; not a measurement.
{"formula": "Nb5VSb2", "space_group": "P-4m2", "property": "electric field gradients and quadrupole couplings", "method": {"name": "r²SCAN", "program": "dft", "known_error": "In our tests on 74 crystals, 83 quadrupole couplings of various elements lay typically 10% from the measured ones, and within 25% four times in five, though small ones can be far off."}, "notes": ["The gradients are for atoms at rest. Vzz is the tensor's principal value of largest size. A coupling is the size of eQVzz/h, for the isotope's tabulated quadrupole moment Q (Stone, IAEA, INDC(NDS)-0833, 2021). A site's number counts its element's sites in the structure's order.", "Spin–orbit coupling is left out, which can move the gradients at and beside Sb. In our tests it moved some heavy elements' by next to nothing, and Bi's in Bi₂Se₃ by over half."], "caution": "Some of these results are doubtful; see the notes after them.", "structure": {"cell": {"a": 5.242, "c": 5.204}, "sites": [["Nb", "1a", 0, 0, 0], ["Nb", "4k", 0.2501, 0.5, 0.2475], ["V", "1d", 0, 0, 0.5], ["Sb", "2g", 0, 0.5, 0.7433]], "relaxed_in": "r²SCAN", "starting_structure": "a calculated one from the Open Quantum Materials Database"}, "values": {"sites": {"Nb1": {"Vzz_1e21_V_per_m2": 1.05, "asymmetry": 0.0, "isotope": "93Nb", "quadrupole_coupling_size_MHz": 8.16, "highest_NQR_line_MHz": 1.36}, "Nb2": {"Vzz_1e21_V_per_m2": 2.13, "asymmetry": 0.71, "isotope": "93Nb", "quadrupole_coupling_size_MHz": 16.5, "highest_NQR_line_MHz": 2.63}, "V": {"Vzz_1e21_V_per_m2": -1.71, "asymmetry": 0.0, "isotope": "51V", "quadrupole_coupling_size_MHz": 2.15, "highest_NQR_line_MHz": 0.461}, "Sb": {"Vzz_1e21_V_per_m2": 2.78, "asymmetry": 0.17, "Vzz_axis": "at right angles to c", "isotope": "121Sb", "quadrupole_coupling_size_MHz": 36.6, "highest_NQR_line_MHz": 10.9}}}, "ground_state": {"method": "r²SCAN", "program": "dft", "energy_above_hull_meV_per_atom": 31, "magnetic_order": "none"}, "notes_on_the_results": {"notes": ["By Löwdin's projections, Sb's p orbital along the axis of Vzz holds 1.18 electrons, and the two across it 1.17 each on average. These counts move charge from anions to cations, so they compare only between sites with like neighbours, and to about 0.03 electron. In our tests an imbalance of under 0.2 electron followed the gradient poorly.", "At Nb1, Nb2 and V, a coarser mesh of k-points may change the gradient by up to a quarter, or by 0.04 × 10²¹ V/m² where it is small."]}, "run_times": {"this_property": ["r²SCAN single point with electric field gradients (8 atoms, 2,662 k-points): 26 s on 16 vCPUs (AMD EPYC).", "r²SCAN single point with electric field gradients (8 atoms, 1,296 k-points): 47 s on 4 vCPUs (AMD EPYC).", "r²SCAN single point (8 atoms, 588 k-points): 35 s on 4 vCPUs (AMD EPYC).", "Together these used 12 vCPU-minutes."]}}